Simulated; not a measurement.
{"formula": "Ra4CaCu2O6(CO3)", "space_group": "Amm2", "property": "relaxed structure and formation energy", "method": {"name": "r²SCAN+U (U = 3 eV on Cu)", "program": "dft", "known_error": "On oxides, oxysalts and halides of mono- and divalent Cu in our tests, each left out of the fit of its elements' energies, it missed measured formation enthalpies by 0.02 eV per atom on average."}, "notes": ["A learned potential took the relaxation's first steps, and DFT finished it. No distortion of lower symmetry was looked for, except any that an order of spins or orbitals brings, so the crystal may be unstable against one.", "The values with spin–orbit coupling rest on a further run, with no atom moved. All the others leave it out.", "The hull is built from a list of measured and predicted phases of these elements, in the same method. Most of those were relaxed by a learned potential and then loosely by DFT, which in a few left the potential's cell as it was.", "The energies of the metals with a U, and of O₂, F₂ and Cl₂, each have a shift that is fitted to measured formation enthalpies.", "A label such as Cu1 counts that element's sites, in the structure's order.", "Our list of phases has no other structure of this formula, so none was compared.", "Nearly all the compounds of Ra from which the hull is built are copies of like elements' compounds, so a missing competing phase is likelier than usual.", "Radium has no stable isotope, so this crystal is radioactive.", "In our tests on oxides, the gap in r²SCAN with a U missed measured ones by 0.5 eV on average, and was about as often too wide as too narrow."], "caution": "Some of these results are doubtful; see the notes after them.", "structure": {"cell": {"a": 8.319, "b": 8.179, "c": 8.406}, "sites": [["Ra", "8f", 0.2372, 0.2471, 0], ["Ca", "2a", 0, 0, 0.2545], ["Cu", "2a", 0, 0, 0.7507], ["Cu", "2b", 0.5, 0, 0.2645], ["C", "2b", 0.5, 0, 0.7803], ["O", "2a", 0, 0, 0.53], ["O", "2a", 0, 0, 0.9736], ["O", "2b", 0.5, 0, 0.9343], ["O", "4c", 0.2812, 0, 0.2621], ["O", "4c", 0.3647, 0, 0.706], ["O", "4d", 0, 0.2246, 0.7508]], "relaxed_in": "r²SCAN+U (U = 3 eV on Cu)", "before_relaxation": {"source": "a guess, made by putting other elements into another crystal's structure, with its cell estimated from like compounds, by learned potentials and a fit to DFT's volumes", "space_group": "Amm2", "cell": {"a": 8.303, "b": 8.273, "c": 8.444}, "sites": [["Ra", "8f", 0.2372, 0.2484, 0], ["Ca", "2a", 0, 0, 0.2528], ["Cu", "2a", 0, 0, 0.7497], ["Cu", "2b", 0.5, 0, 0.2623], ["C", "2b", 0.5, 0, 0.7738], ["O", "2a", 0, 0, 0.5255], ["O", "2a", 0, 0, 0.9761], ["O", "2b", 0.5, 0, 0.9274], ["O", "4c", 0.2833, 0, 0.261], ["O", "4c", 0.3648, 0, 0.6988], ["O", "4d", 0, 0.2266, 0.7496]]}}, "values": {"formation_energy_eV_per_atom": -2.29, "energy_above_hull_meV_per_atom": 0, "band_gap_eV": 0.76, "gap_is_direct": false, "least_direct_gap_eV": 0.99, "density_g_per_cm3": 7.13, "volume_Å3_per_atom": 16.82, "magnetic_order": "none", "formation_energy_with_spin_orbit_eV_per_atom": -2.29, "band_gap_with_spin_orbit_eV": 0.74, "least_direct_gap_with_spin_orbit_eV": 0.97, "dimensions_of_bonding": 3, "is_polar": true, "nearest_neighbours_Å": {"C–O": 1.29, "Cu–O": 1.82, "Ca–O": 2.25, "Ra–O": 2.83}, "neighbours": {"Ra": "9 O at 2.83 to 3.36 Å", "Ca": "6 O at 2.25 to 2.36 Å [CaO₆ octahedron]", "Cu1": "4 O (2 at 1.84, 1 at 1.86 and 1 at 1.87 Å) [CuO₄ square]", "Cu2": "2 O at 1.82 Å (179° apart)", "C": "3 O at 1.29 Å", "O1, O2, O4 and O6": "1 Cu at 1.82 to 1.87 Å, 1 Ca at 2.25 to 2.36 Å and 4 Ra at 2.83 to 3.01 Å", "O3": "1 C at 1.29 Å and 4 Ra at 3.03 Å", "O5": "1 C at 1.29 Å and 4 Ra (2 at 2.90 and 2 at 3.36 Å)"}, "shortest_distances_of_other_pairs_Å": {"Ra–C": 3.5, "Ra–Cu": 3.52, "Ra–Ca": 3.53, "Ra–Ra": 3.95}, "lowest_mixture_of_other_formulas": [{"formula": "Ra2CuO3", "space_group": "Immm", "share_of_atoms": 0.353, "formation_energy_eV_per_atom": -2.08, "structure_is_by_analogy": true}, {"formula": "RaCO3", "space_group": "Pnma", "share_of_atoms": 0.294, "formation_energy_eV_per_atom": -2.475, "structure_is_by_analogy": true}, {"formula": "RaCuO2", "space_group": "Cmcm", "share_of_atoms": 0.235, "formation_energy_eV_per_atom": -1.799, "structure_is_by_analogy": true}, {"formula": "CaO", "space_group": "Fm-3m", "share_of_atoms": 0.118, "formation_energy_eV_per_atom": -3.293, "structure_is_from": "the Materials Project"}], "energy_above_that_mixture_meV_per_atom": -18}, "notes_on_the_results": {"notes": ["Through its 9 O, Ra shares faces with 5 Ra and 2 Ca, edges with 2 Cu and 1 C, and corners with 10 Ra, 2 Cu and 1 C. Through its 6 O, Ca shares faces with 8 Ra, and corners with 6 Cu. Through its 4 O, Cu1 shares edges with 8 Ra, and corners with 4 Ca. Through its 2 O, Cu2 shares corners with 8 Ra and 2 Ca. Through its 3 O, C shares edges with 4 Ra, and corners with 4 Ra.", "The formation energy is relative to bcc Ra, fcc Ca, Cu's fitted energy, graphite and O₂'s fitted energy.", "The relaxed crystal is itself among the listed phases, one built by analogy with a form of Ba₄CaCu₂CO₉.", "No moments survive from a start with parallel spins.", "Occupations of the d shells' natural orbitals, out of 1 for each spin, with U = 3 eV on Cu: Cu1, 1.00 × 2, 0.99, 0.98, 0.64 in both spins; Cu2, 1.00 × 4, 0.85 in both spins.", "The band gap is indirect, from the zone-boundary point k = (0.5, 0, 0) to the zone-boundary point k = (0.5, 0, 1). The least direct gap lies at the zone-boundary point k = (0.5, 0, 0). Here k is in the reciprocal axes of the conventional cell."]}, "run_times": {"relaxation_and_ground_state": ["The learned potential PET-MAD, first guess at the structure, which DFT may not use (17 atoms): 15 s on 4 vCPUs (AMD EPYC).", "r²SCAN+U single point, 3 runs (17 atoms): from 68 s (36 k-points) to 2.8 min (150 k-points) on 4 vCPUs (Intel Xeon), summing to 6.1 min.", "r²SCAN+U single point (17 atoms, 256 k-points): 65 s on 16 vCPUs (Intel Xeon).", "r²SCAN+U relaxation (17 atoms, 72 k-points, 8 steps): 2.2 min on 16 vCPUs (Intel Xeon).", "r²SCAN+U single point with band energies, 2 runs (17 atoms, 150 k-points): 48 s (bands at 16 k-points) and 76 s (bands at 101 k-points) on 16 vCPUs (Intel Xeon).", "r²SCAN+U+SOC single point with band energies (17 atoms, 36 k-points, bands at 11 k-points): 2.7 min on 16 vCPUs (Intel Xeon).", "Together these used 2.6 vCPU-hours."]}}